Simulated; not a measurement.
{"formula": "Ca5P8", "space_group": "C2/m", "property": "large polarons", "method": {"name": "r²SCAN, by Fröhlich's model and Feynman's solution of it, from the band masses, the Born charges and the vibrations at Γ", "program": "dft", "known_error": "In our tests on six simple semiconductors and halides, the electrons' coupling lay within 20% of the value that follows from measurements in five (listed by Devreese, arXiv:cond-mat/0004497) and was half of it in CuCl (whose measured phonon we took from memory), and holes, edges of d or f bands and compounds of Pb, Bi or Po weren't tested."}, "notes": ["Masses are in electron masses, at the polar phonons' energy from each band edge, and α is the Fröhlich coupling. The model leaves out short-range forces, which can trap a carrier whatever its α.", "Here k is in the reciprocal vectors of the cell that is given.", "The remaining notes are on the crystal's structure and ground state.", "The gap in r²SCAN is typically 20 to 30% too narrow, by our tests."], "caution": "Some of these results are doubtful; see the notes after them.", "structure": {"cell": {"a": 6.911, "b": 11.9, "c": 7.487, "beta": 108.19}, "sites": [["Ca", "2a", 0, 0, 0], ["Ca", "4g", 0, 0.3251, 0], ["Ca", "4h", 0, 0.1654, 0.5], ["P", "4i", 0.2784, 0, 0.7422], ["P", "4i", 0.4474, 0, 0.3367], ["P", "8j", 0.2315, 0.3476, 0.7401]], "relaxed_in": "r²SCAN", "starting_structure": "a calculated one from the Materials Project"}, "values": {"electron_frohlich_coupling": 0.883, "electron_polaron_binding_meV": 30, "electron_polaron_mass_m_e": 0.6, "hole_frohlich_coupling": 0.988, "hole_polaron_binding_meV": 34, "hole_polaron_mass_m_e": 0.82, "mean_longitudinal_polar_phonon_meV": 34}, "ground_state": {"method": "r²SCAN", "program": "dft", "energy_above_hull_meV_per_atom": 0, "magnetic_order": "none"}, "notes_on_the_results": {"notes": ["ε∞ is 8.36 and ε₀ is 15.7, and 1/ε∞ − 1/ε₀, as a mean over directions, is 0.0555. The longitudinal polar modes that screen most lie between 13 and 61 meV. One mean stands for them only roughly.", "Electrons, at a point near k = (0.67, 0, −0.53): the conductivity mass is 0.50, and α uses ⟨√m⟩² = 0.59. Summed over the polar modes, α is 0.88, and with a mean phonon of 34 meV the length √(ħ/2mω) is 13.9 Å. The polaron is bound by 30.0 meV, and its mass is 0.60. With the band's anisotropy, the coupling is taken to add to the polaron's mass as α = 1.05 would in a round band. By direction and band, the masses run from about 0.35 to 2.7 or more, so one mass stands for them only roughly.", "Holes, at a point near k = (0.67, 0, −0.33): the conductivity mass is 0.66, and α uses ⟨√m⟩² = 0.75. Summed over the polar modes, α is 0.99, and with a mean phonon of 34 meV the length √(ħ/2mω) is 12.2 Å. The polaron is bound by 33.8 meV, and its mass is 0.82. With the band's anisotropy, the coupling is taken to add to the polaron's mass as α = 1.17 would in a round band. By direction and band, the masses run from about 0.43 to 2.5 or more, so one mass stands for them only roughly.", "With so narrow a calculated gap, ε∞ and a light band's mass can be far off, and the polarons' values with them."]}, "run_times": {"this_property": ["r²SCAN DFPT Γ-point phonons, permittivity and Born charges with their ground state (13 atoms, 84 k-points, 128-point k-mesh for the field's response in a reduced basis): 5.2 min on 16 vCPUs (AMD EPYC).", "r²SCAN single point with band energies, 2 runs (13 atoms, 32 k-points, bands at 197 k-points): 7 s each on 16 vCPUs (AMD EPYC).", "r²SCAN single point with band energies, 2 runs (13 atoms, 32 k-points, bands at 1 k-point): 11 to 13 s each on 4 vCPUs (Intel Xeon).", "Together these used 88 vCPU-minutes."]}}